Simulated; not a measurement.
{"formula": "KFeCl4", "space_group": "Pnna", "property": "magnetic ground state among collinear orders", "method": {"name": "r²SCAN+U+rVV10 (U = 2.5 eV on Fe)", "program": "dft", "known_error": "On oxides and halides with a U in our tests, it told rightly whether a magnet has a net moment or is an antiferromagnet in 158 of 184, missed measured ordered moments by 0.3 μB on average, and gave an order to 10 of 11 that really have none. Its competing phases and elements may have used one too. Put on one zero, their energies agreed within 0.13 meV per atom in nine of ten, but about one magnetic run in fifty ended in another state."}, "notes": ["The moments are spins alone, and a site's is that within a sphere whose radius is about 0.4 of its atom's shortest bond.", "A label such as Cl1 counts that element's sites, in the structure's order.", "In our tests on five chlorides and bromides, the gap in r²SCAN with a U was up to 1.5 eV too narrow."], "caution": "Some of these results are doubtful; see the notes after them.", "values": {"magnetic_order": "antiferromagnetic", "kind_of_order_is_decided_in_this_method": true, "net_moment_μB_per_formula_unit": 0.0, "site_moments_μB": {"Fe": [3.91, -3.91], "Cl1": [0.14, -0.14], "Cl2": [0.14, -0.14]}, "list_of_orders": [{"order": "the ground state's order (spins opposed in none of the Fe–Fe pairs at 4.99 Å and all at 5.06 Å)", "energy_meV_per_magnetic_atom": -4.1}, {"order": "spins opposed in none of the Fe–Fe pairs at 4.99 Å and half at 5.06 Å", "energy_meV_per_magnetic_atom": -3.2}, {"order": "spins opposed in half of the Fe–Fe pairs at 4.99 Å and half at 5.06 Å", "energy_meV_per_magnetic_atom": -3.0}, {"order": "spins opposed in all of the Fe–Fe pairs at 4.99 Å and none at 5.06 Å", "energy_meV_per_magnetic_atom": -2.9}, {"order": "parallel spins", "energy_meV_per_magnetic_atom": 0}]}, "structure": {"cell": {"a": 7.296, "b": 9.642, "c": 9.531}, "sites": [["K", "4d", 0.1787, 0.25, 0.25], ["Fe", "4c", 0.25, 0, 0.6838], ["Cl", "8e", 0.0086, 0.0455, 0.8165], ["Cl", "8e", 0.1674, 0.679, 0.9468]], "relaxed_in": "r²SCAN+U+rVV10 (U = 2.5 eV on Fe)", "starting_structure": "a calculated one from the Materials Cloud three-dimensional crystals database, as copied in the data set Massive Atomic Diversity"}, "ground_state": {"method": "r²SCAN+U+rVV10", "program": "dft", "energy_above_hull_meV_per_atom": 0}, "notes_on_the_results": {"notes": ["By their coarse meshes of k-points, the list's energies can be several meV off.", "The crystal's relaxation began in space group P2_1/c with 24 atoms in the primitive cell, and ended within 0.03 Å of the higher symmetry of space group Pnna.", "Spins are parallel out to 4.98 Å, and opposed in all of the Fe–Fe pairs at 5.06 Å and in all at 7.04 Å. The spins form alternating (100) layers, 3.6 Å apart.", "This is the lowest state found from 13 collinear starts. The list's distances and energies, per Fe, are from rougher runs with fewer k-points, on the structure relaxed from parallel spins. With the two compared states relaxed and with the full k-points, this state lies 4.2 meV per Fe below parallel spins. The list leaves out further states, from −2.8 up."]}}